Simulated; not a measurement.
{"formula": "Cu4AgAu5", "space_group": "P4/mmm", "property": "Mössbauer parameters", "of": {"nucleus": "197Au"}, "method": {"name": "r²SCAN", "program": "dft", "known_error": "Those of linear gold(I) were 11 to 38% too small, and those of square-planar gold(III) up to 1.9 mm/s off, most of all where the measured one is near zero."}, "notes": ["Spin–orbit coupling is left out, which can move the gradients at and beside Au. In our tests it moved some heavy elements' by next to nothing, and Bi's in Bi₂Se₃ by over half."], "values": {"sites": {"Au1": {"isomer_shift_mm_per_s": null, "quadrupole_splitting_mm_per_s": 0.65, "Vzz_1e21_V_per_m2": 6.15, "asymmetry": 0, "Vzz_axis": "along c"}, "Au2": {"isomer_shift_mm_per_s": null, "quadrupole_splitting_mm_per_s": 0.64, "Vzz_1e21_V_per_m2": 6.07, "asymmetry": 0, "Vzz_axis": "along c"}, "Au3": {"isomer_shift_mm_per_s": null, "quadrupole_splitting_mm_per_s": 0.62, "Vzz_1e21_V_per_m2": 5.89, "asymmetry": 0, "Vzz_axis": "along c"}}}, "structure": {"cell": {"a": 2.879, "c": 18.207}, "sites": [["Cu", "2g", 0, 0, 0.211], ["Cu", "2g", 0, 0, 0.4037], ["Ag", "1a", 0, 0, 0], ["Au", "1d", 0.5, 0.5, 0.5], ["Au", "2h", 0.5, 0.5, 0.1153], ["Au", "2h", 0.5, 0.5, 0.3073]], "relaxed_in": "r²SCAN", "starting_structure": "a calculated one from the Alexandria database"}, "ground_state": {"method": "r²SCAN", "program": "dft", "energy_above_hull_meV_per_atom": 0, "magnetic_order": "none"}, "notes_on_the_results": {"notes": ["The parameters are for atoms at rest. Velocities are for the γ ray of 77.3 keV. The splitting has the sign of eQVzz, for the ground level's tabulated quadrupole moment Q of +547 mb (Stone, IAEA, INDC(NDS)-0833, 2021). A site's number counts its element's sites in the structure's order.", "At Au1 the isomer shift comes out as +1.51 mm/s.", "At Au2 the isomer shift comes out as +1.11 mm/s.", "At Au3 the isomer shift comes out as +1.48 mm/s.", "By Löwdin's projections in the DFT code, Au1's d orbitals hold 9.76 electrons, and dxy + dx²−y² − (dxz + dyz)/2 − dz² is −0.01, with z along the axis of Vzz; Au2's d orbitals hold 9.77 electrons, and dxy + dx²−y² − (dxz + dyz)/2 − dz² is −0.01, with z along the axis of Vzz; Au3's d orbitals hold 9.76 electrons, and dxy + dx²−y² − (dxz + dyz)/2 − dz² is −0.01, with z along the axis of Vzz. These counts move charge from anions to cations, so they compare only between sites with like neighbours, and to about 0.03 electron. A positive imbalance makes Vzz more positive, but uneven p orbitals, which aren't counted, often outweigh it.", "The isomer shift is against a source in Pt, from the density at the nucleus by a straight line that is fitted to the measured shifts of 12 sites. It misses those by nearly a fifth of their range, so the shift isn't given as a value."]}, "run_times": {"this_property": ["r²SCAN single point with electric field gradients (10 atoms, 2,646 k-points): 2.3 min on 4 vCPUs (Intel Xeon).", "r²SCAN single point with electric field gradients on a coarser k-mesh as a check (10 atoms, 1,296 k-points): 49 s on 4 vCPUs (Intel Xeon).", "r²SCAN single point (10 atoms, 576 k-points): 42 s on 4 vCPUs (AMD EPYC).", "Together these used 15 vCPU-minutes."]}}